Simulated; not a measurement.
{"formula": "Mg7SiN6", "space_group": "Ibam", "property": "band gap", "method": {"name": "HSE06, without phonons or spin–orbit coupling, but for the values that name the coupling", "program": "dft", "known_error": "In our tests on 150 semiconductors to which it gave 1 to 4 eV, HSE06 missed the measured gap by 0.3 eV on average, and was up to about 1 eV too narrow in ionic ones."}, "notes": ["Coordinates of k are in the reciprocal axes of the conventional cell."], "values": {"band_gap_eV": 2.8, "gap_type": "indirect", "valence_top_at": "zone-boundary point k = (0, 0, 1)", "conduction_bottom_at": "Γ", "least_direct_gap_eV": 2.97, "least_direct_gap_at": "Γ", "band_gap_with_spin_orbit_eV": 2.8}, "structure": {"cell": {"a": 5.448, "b": 10.198, "c": 11.398}, "sites": [["Mg", "4a", 0, 0, 0.25], ["Mg", "8j", 0.2174, 0.0427, 0], ["Mg", "16k", 0.1057, 0.2712, 0.1202], ["Si", "4b", 0.5, 0, 0.25], ["N", "8j", 0.1291, 0.8449, 0], ["N", "16k", 0.1938, 0.3945, 0.3279]], "relaxed_in": "r²SCAN", "starting_structure": "a calculated one from the Alexandria database"}, "ground_state": {"method": "r²SCAN", "program": "dft", "energy_above_hull_meV_per_atom": 83, "band_gap_eV": 2.23, "magnetic_order": "none"}, "notes_on_the_results": {"notes": ["Spin–orbit coupling doesn't change the gap in r²SCAN on this structure, and so is taken not to change HSE06's."]}, "run_times": {"this_property": ["HSE06 single point with band energies (28 atoms, 45 k-points, bands at 6 k-points): 42 s on 16 vCPUs (AMD EPYC).", "r²SCAN+SOC single point with band energies (28 atoms, 45 k-points, with a search for the band edges over many further k-points): 16 s on 16 vCPUs (AMD EPYC).", "Together these used 15 vCPU-minutes.", "Of these, the runs added for a study of the band edges with spin–orbit coupling (methods run: r²SCAN+SOC) used 4.3 vCPU-minutes.", "A calculation may also rest on runs that weren't added for it."]}}